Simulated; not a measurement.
{"formula": "Ba2MgB6O12", "space_group": "R-3", "property": "point defect", "of": {"defect": "Be on B's site"}, "method": {"name": "HSE06 supercell at one k-point, with the atoms held where r²SCAN left them after a search in PBEsol, and corrected for its size", "program": "VASP 6.6.1, with our DFT code for the band gap and the permittivities, and pydefect 0.10.1 for the correction"}, "notes": ["Charges from +1 to −1 were calculated, in a supercell of 84 atoms whose images lie 9.9 Å apart. There, at one mean-value k-point, away from Γ, VASP relaxed nine defect structures with PBEsol, and then, with r²SCAN, the best at each charge that the defect held. A relaxation stops, often at its first step in the second functional, once it is predicted to gain under 4 meV more in the first or 8 meV in the second, and that gain is counted. One that runs out of steps may have up to 50 meV left. The size correction (after Kumagai and Oba) uses a static permittivity of 6.5 to 7.8 by axis.", "Each charge's spin was chosen at a k-point that splits degenerate levels, and in PBEsol unless another came close there, so a higher one may be the true one. Only the nearest neighbours are listed, so longer bonds may be left out.", "The remaining notes are on the crystal's structure and ground state.", "The gap in r²SCAN is typically 20 to 30% too narrow, by our tests."], "caution": "Some of these results are doubtful; see the notes after them.", "values": {"host_band_gap_eV": 7.19, "stable_charges": null, "transition_levels": [{"charges": "+1/0", "above_valence_band_eV": null, "below_conduction_band_eV": null}, {"charges": "0/-1", "above_valence_band_eV": 1.65, "below_conduction_band_eV": 5.54}]}, "structure": {"cell": {"a": 7.079, "c": 16.611}, "sites": [["Ba", "6c", 0, 0, 0.2114], ["Mg", "3a", 0, 0, 0], ["B", "18f", 0.0563, 0.2245, 0.5885], ["O", "18f", 0.005, 0.7674, 0.0794], ["O", "18f", 0.0534, 0.2153, 0.4113]], "relaxed_in": "r²SCAN", "starting_structure": "a measured one from the Crystallography Open Database"}, "ground_state": {"method": "r²SCAN", "program": "our DFT code", "energy_above_hull_meV_per_atom": 0, "magnetic_order": "none"}, "notes_on_the_results": {"notes": ["VASP then ran HSE06 on three of the defect's structures and on the perfect cell, with the atoms held. Those are the states that were stable in r²SCAN or might become so, and the hybrid hasn't tested any other charge. The valence-band top is the perfect cell's highest level, moved by r²SCAN's step from its k-point to the true top, and the gap of 7.2 eV is HSE06's by our DFT code.", "The study in r²SCAN has these doubts. At a charge of +1, but for the move of the valence-band top to HSE06's, holes are bound hardly more deeply than in the perfect crystal, if at all, and may lie on the host. So that charge isn't counted. Whether a charge more positive than 0 is stable isn't known, since that turns on an energy that this method can't give. The hybrid ran only on its structures, so a level beside a charge of +1 isn't settled here either.", "As the Fermi level rises through the gap, the defect's charge seems to go from +1 to 0, then −1. (+1/0) isn't settled, and came out 0.11 eV above the valence-band top and 7.08 eV below the conduction-band bottom. (0/−1) lies 1.65 eV above the valence-band top and 5.54 eV below the conduction-band bottom.", "Counting from the valence-band top, the study from r²SCAN's energies, in the same gap, has (+1/0) at 0.43 eV; (0/−1) at 1.70 eV. Not all of that study's levels are settled.", "At a charge of −1, it has 3 O at 1.47 to 1.55 Å, where B had 3 O at 1.32 to 1.41 Å. At a charge of 0, with one unpaired electron and 86% of the atoms' spin on one O, it has 3 O at 1.51 Å, where B had 3 O at 1.32 to 1.41 Å. At a charge of +1, with two unpaired electrons and 77% of the atoms' spin on three O, it has 4 O at 1.59 to 1.71 Å, where B had 3 O at 1.32 to 1.41 Å, and lies 0.9 Å off the site.", "At a charge of 0, HSE06 leaves a force of 0.7 eV/Å, net of any in the perfect cell, on an atom, so that state might gain up to some tenths of an eV by relaxing.", "HSE06 often makes so wide a gap too narrow, by a few tenths of an eV or, in the widest, by over 2 eV, so levels may lie further from one edge or both than is given, and one just inside the true gap may be missed."], "on_the_method": {"known_error": "Only two deep acceptors' levels were checked, which were 0.06 and 0.13 eV deeper than measured."}}, "run_times": {"this_property": ["Our DFT code, r²SCAN single point (21 atoms, 50 k-points): 8 s on 4 vCPUs (AMD EPYC).", "Our DFT code, HSE06 single point with band energies (21 atoms, 3×3×3 k-mesh, bands at 2 k-points): 46 s on 16 vCPUs (AMD EPYC).", "Our DFT code, r²SCAN single point with band energies (21 atoms, 80 k-points, bands at 4 k-points): 15 s on 4 vCPUs (AMD EPYC).", "Our DFT code, r²SCAN DFPT Γ-point phonons, permittivity and Born charges with their ground state (21 atoms, 50 k-points, further k-points of its own for the field's response): 28 s on 16 vCPUs (AMD EPYC).", "pydefect, finite-size charge corrections, 11 runs: 2 to 3 s each on 4 vCPUs, summing to 25 s.", "Its runs, timed or not, include those on the perfect crystal, and the semilocal search for the defect's structures."]}}